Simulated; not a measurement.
{"formula": "Ta2PtSe6", "space_group": "C2/m", "property": "optical response and colour of a metal", "method": {"name": "r²SCAN+rVV10", "program": "dft", "known_error": "In our tests on 21 metals, its reflectance near 633 nm missed the measured one by 4 percentage points in the median, but by 19 to 28 in copper, TiN and AuAl₂, and in an earlier test by 38 in VN."}, "notes": ["The spectrum is that of independent particles, without local fields or spin–orbit coupling. The free electrons' damping isn't calculated, but taken as 0.1 eV. The transitions between bands are smeared by 0.1 eV, and their lifetimes, which would smooth peaks and dips, are left out.", "A reflectance is a flat surface's at normal incidence, and the colour is that of its mirror reflection in daylight. They and ε are means over polarisations. The film is free-standing and has that mean ε, and the sunlight is AM1.5G. The sphere is far smaller than the wavelength, and a value for a range is a mean over photon energy.", "The lowest plasmon is taken as the first energy at which ε₁ rises through zero with an ε₂ under 2, or under 5 if that zero is sharp. The strongest peak of energy loss can lie far higher. Over 8 eV ε₁ often grazes zero, so the plasmon can be many eV wide, and another zero could have counted. Its energy hasn't been tested against measurement."], "caution": "Some of these results are doubtful; see the notes after them.", "values": {"unscreened_plasma_energy_of_free_electrons_eV": 2.07, "least_unscreened_plasma_energy_over_polarisations_eV": 0.3, "polarisation_of_plasmon_and_onset": "in the direction in which the crystal conducts best", "lowest_plasmon_eV": 20.68, "interband_onset_eV": null, "reflectance_percent": {"450 nm": 35, "550 nm": 34, "633 nm": 34, "650 nm": 34}, "permittivity_at_633_nm": {"ε1": 11, "ε2": 6.4}, "interband_ε2": {"0.5 eV": 8.7, "0.75 eV": 6.6, "1 eV": 3.7, "1.25 eV": 2.9, "1.5 eV": 4.7, "2 eV": 6.5, "3 eV": 9.8, "5 eV": 11}, "colour_CIELAB": {"L*": 65, "a*": 0, "b*": -1, "C*": 1}, "sunlight_absorbed_by_an_opaque_piece_percent": 64, "daylight_through_a_10_nm_film_percent": 44, "width_of_hyperbolic_range_eV": 0.32, "absorption_of_a_small_sphere_in_water_um2_per_um3": {"400 to 700 nm": 7.8, "700 to 1350 nm": 4.9}, "mean_interband_ε2_from_800_to_2500_nm": 4.8}, "structure": {"cell": {"a": 12.626, "b": 3.389, "c": 10.492, "beta": 116.66}, "sites": [["Pt", "2a", 0, 0, 0], ["Ta", "4i", 0.3205, 0, 0.71], ["Se", "4i", 0.0073, 0, 0.2382], ["Se", "4i", 0.2171, 0, 0.1262], ["Se", "4i", 0.3391, 0, 0.4594]], "relaxed_in": "r²SCAN+rVV10", "starting_structure": "a calculated one, made by putting other elements into a structure from the Materials Project or the Crystallography Open Database and relaxing it with the learned potential PET-OMat"}, "ground_state": {"method": "r²SCAN+rVV10", "program": "dft", "energy_above_hull_meV_per_atom": 0, "magnetic_order": "none"}, "notes_on_the_results": {"notes": ["The free electrons' plasma energy is 2.07 eV (3.5 along b, 0.9 nearly perpendicular to the ab plane and 0.3 at 7° from a). The plasmon is given for light polarised in the direction in which the crystal conducts best. That polarisation's ε₁ first rises through zero at 1.25 eV, but with an ε₂ of 4.7 that is too damped to count as a plasmon. With such a loss a zero counts only if its width is under a fifth of its energy, and this one's width is 0.36 eV. The lowest zero that is sharp, or has little loss, is the plasmon at 20.68 eV.", "Up to 8 eV, the mean ε₂ of the transitions between bands has a local peak of 11 at 4.5 eV. For light polarised in the direction in which the crystal conducts best, the ε₂ of the transitions between bands is already over 1 at 0.3 eV, the lowest energy that is looked at, so no onset is given. A clear window, in which it stays under 1 just above the plasmon, is looked for only where the plasmon lies under 5 eV.", "At 633 nm, depending on the polarisation, the reflectance runs from 31 to 40%, a contrast of 9 points.", "Between 0.5 and 5 eV, a small sphere of it in water absorbs with its most prominent peak at 1.16 eV, where its cross-section for each volume is 8.0 μm² per μm³ and ε is −2.4 + 5.3i for the polarisation that absorbs most. By 5 eV that cross-section has risen further, to 36. The sphere's plasmon needs ε₁ near −3.5 and a small ε₂.", "From 0.3 eV, the lowest energy that is looked at, to 0.62 eV the crystal is hyperbolic: ε₁ is negative for one polarisation and positive for another, and in both larger in size than ε₂. The loss matters least at 0.44 eV, where ε is −51 + 37i along b and 9.8 + 3.2i at 20° from c. Its upper end is set by the negative ε₁, and just beyond it ε is −20 + 21i along b.", "Local fields would change ε most for light polarised perpendicular to its layers. Its free electrons move almost only along one direction. Such a metal often opens a gap by a Peierls distortion, which needs a larger cell or less symmetry than the relaxation allows.", "The remaining notes are on the crystal's structure and ground state.", "The crystal's relaxation moved far from the starting structure."]}, "run_times": {"this_property": ["r²SCAN+rVV10 single point with independent-particle optics (9 atoms, 400 k-points, 143 bands, k·p interpolation between the k-points): 70 s on 16 vCPUs (AMD EPYC)."]}}